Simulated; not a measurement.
{"formula": "Y2Ni3RhGe4", "space_group": "P-4m2", "property": "Bader charges", "method": {"name": "r²SCAN, with Bader's analysis of the density", "program": "our DFT code", "known_error": "In our tests on over 100 crystals, our DFT code's and VASP's mean charges of an element differed by 0.01 e in the median, and by about 0.3 e at most, in perchlorates, where our DFT code's match a calculation with all the electrons."}, "notes": ["Sites are numbered by element in the order of the structure's list, and are given only where an element's atoms differ by 0.05 e or more.", "A Bader charge is not an oxidation state: in a salt it's usually smaller, and in an alloy it also counts how the atoms share the space.", "Our own script averages the atoms' charges, and gives any maximum of the density on a bond between two like atoms of a non-metal or metalloid to those atoms.", "Electrons between the atoms, as in an electride, count as an atom's unless the density has a maximum there."], "caution": "The crystal's structure or ground state is in some doubt; see the notes after the results.", "structure": {"cell": {"a": 4.056, "c": 9.793}, "sites": [["Y", "2g", 0, 0.5, 0.2561], ["Ni", "1a", 0, 0, 0], ["Ni", "2g", 0, 0.5, 0.6237], ["Rh", "1b", 0.5, 0.5, 0], ["Ge", "1c", 0.5, 0.5, 0.5], ["Ge", "1d", 0, 0, 0.5], ["Ge", "2g", 0, 0.5, 0.8615]], "relaxed_in": "r²SCAN", "starting_structure": "a calculated one from the Alexandria database"}, "values": {"mean_charges_e": {"Y": 1.75, "Ni": -0.51, "Rh": -0.8, "Ge": -0.29}, "charges_of_unlike_sites_e": {"Ni1": -0.22, "Ni2": -0.65, "Ge1": -0.25, "Ge2": -0.24, "Ge3": -0.34}, "mean_basin_volumes_Å3": {"Y": 15.0, "Ni": 14.5, "Rh": 19.2, "Ge": 17.1}}, "ground_state": {"method": "r²SCAN", "program": "our DFT code", "energy_above_hull_meV_per_atom": 7, "magnetic_order": "antiferromagnetic", "kind_of_order_is_decided_in_this_method": false}, "notes_on_the_results": {"notes": ["The remaining notes are on the crystal's structure and ground state.", "The magnetic order is undecided, since the lowest states are too close to rank with confidence. DFT often gives a metal weak moments that the real one lacks, so this one's may not be real."]}, "run_times": {"this_property": ["Our DFT code, r²SCAN single point with Bader charges (20 atoms, 288 k-points, spin-polarised): 2.4 min on 16 vCPUs (AMD EPYC)."]}}